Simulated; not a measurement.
{"formula": "Cu2MgSiTe4", "space_group": "I-42m", "property": "point defect", "of": {"defect": "Cu on Mg's site"}, "method": {"name": "r²SCAN+rVV10 supercell at one k-point, searched from several starting structures in PBEsol, corrected for its size, and set against HSE06's band edges", "program": "VASP 6.6.1, with our DFT code for the band edges and the permittivity, and pydefect 0.10.1 for the correction", "known_error": "This sort of defect wasn't checked systematically, but donors' levels deeper than 0.1 eV were 0.4 eV from measured ones on average, and anion vacancies' 0.6 eV; formation energies were 0.5 eV off for Schottky and Frenkel pairs, nearly all in halides, and a like calculation of neutral oxygen vacancies was 0.8 eV off."}, "notes": ["Charges from +1 to −3 were calculated, in a supercell of 48 atoms whose images lie 11.3 Å apart. There, at one mean-value k-point, away from Γ, VASP relaxed 15 defect structures with PBEsol, and then, with r²SCAN+rVV10, the best at each charge that the defect held. A relaxation stops, often at its first step in the second functional, once it is predicted to gain under 4 meV more in the first or 8 meV in the second, and that gain is counted. One that runs out of steps may have up to 50 meV left. The size correction (after Kumagai and Oba) uses a static permittivity of 10.5 to 11.1 by axis.", "Where Cu has a partly filled d or f shell, its levels are less sure, since r²SCAN misplaces such a shell.", "Only the nearest neighbours are listed, so longer bonds may be left out.", "The remaining notes are on the crystal's structure and ground state.", "r²SCAN+rVV10 puts Cu's and Ag's filled d levels too high, so such a compound's gap is typically 0.6 to 1.1 eV too narrow, and can close.", "With spin–orbit coupling a gap in r²SCAN+rVV10 is usually too narrow, so it needn't be nearer the real one than the gap without."], "values": {"host_band_gap_eV": 1.56, "stable_charges": [0, -1], "transition_levels": [{"charges": "0/-1", "above_valence_band_eV": 0.07, "below_conduction_band_eV": 1.49, "kind": "shallow acceptor"}], "formation_energy_with_fermi_level_at_valence_band_top_eV": {"0": 0.52, "-1": 0.59}, "formation_energy_with_fermi_level_in_mid_gap_eV": -0.19, "growth_for_these_energies": {"favours_the_defect": "most", "chemical_potentials_from_elements_at_0_K_eV": {"Cu": -0.1, "Mg": -1.91}, "in_equilibrium_with": ["the phases into which the crystal would decompose, in its place", "solid Cu₄Si from our own calculations", "solid MgTe from the Materials Project", "solid Si₂Te₃ from our own calculations", "solid Cu₃SiTe₄ from Alexandria"]}}, "structure": {"cell": {"a": 6.11, "c": 11.741}, "sites": [["Cu", "4d", 0, 0.5, 0.25], ["Mg", "2a", 0, 0, 0], ["Si", "2b", 0, 0, 0.5], ["Te", "8i", 0.232, 0.232, 0.3667]], "relaxed_in": "r²SCAN+rVV10", "starting_structure": "a calculated one, made by putting other elements into a structure from the Materials Project or the Crystallography Open Database and relaxing it with the learned potential PET-OMat"}, "ground_state": {"method": "r²SCAN+rVV10", "program": "our DFT code", "energy_above_hull_meV_per_atom": 25, "magnetic_order": "none"}, "notes_on_the_results": {"notes": ["Aligned by the mean electrostatic potential, HSE06's valence-band top lies 0.45 eV below r²SCAN+rVV10's, and its conduction-band bottom 0.09 eV above r²SCAN+rVV10's, whose gap is 1.02 eV with the supercell's settings. These values leave out spin–orbit coupling, which narrows the ground state's gap by 0.15 eV. Unless it is said below, a deep level stays put while those edges move, so its depth changes by that edge's shift.", "The level (0/−1) is shallow: no deeper state of its hole was found by a search that began in PBEsol, and a hydrogen-like model with a calculated band mass of 0.58 free-electron masses binds it by roughly 0.07 eV.", "At a charge of −1, it has 4 Te at 2.61 Å, where Mg had 4 Te at 2.80 Å.", "These energies put the crystal 25 meV per atom above its competing phases of other formulas, which is within the functional's error, so it is taken as level with them, which narrows the chemical potentials' range or fixes them.", "With the Fermi level less than 0.97 eV below the conduction-band bottom its energy is below zero, so it would form until it had pushed the Fermi level back."]}, "run_times": {"this_property": ["Our DFT code, r²SCAN single point, 2 runs (8 atoms): 13 s (75 k-points) and 15 s (200 k-points) on 4 vCPUs (Intel Xeon).", "Our DFT code, r²SCAN single point with band energies, 3 runs (8 atoms): from 6 s (75 k-points, bands at 14 k-points) to 10 s (75 k-points, bands at 49 k-points) on 4 vCPUs, summing to 24 s.", "Our DFT code, HSE06 single point with band energies (8 atoms, 75 k-points, bands at 4 k-points): 74 s on 16 vCPUs (AMD EPYC).", "Our DFT code, r²SCAN DFPT Γ-point phonons, permittivity and Born charges with their ground state (8 atoms, 5×5×5 k-mesh, further k-points of its own for the field's response): 60 s on 16 vCPUs (AMD EPYC).", "pydefect, finite-size charge corrections, 14 runs: 1 to 3 s each on 4 vCPUs (AMD EPYC), summing to 25 s.", "Its runs, timed or not, include those on the perfect crystal, and any on an element, but not those behind its hull of competing phases."]}}